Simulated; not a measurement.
{"formula": "Ba3In2O6", "space_group": "I4/mmm", "property": "point defect", "of": {"defect": "O vacancy", "site": ["O", "8g", 0, 0.5, 0.084]}, "method": {"name": "HSE06 supercell at one k-point, with the atoms held where r²SCAN left them after a search in PBEsol, and corrected for its size", "program": "VASP 6.6.1, with our DFT code for the band gap and the permittivities, and pydefect 0.10.1 for the correction", "known_error": "Seven anion vacancies' levels were 0.5 eV from measured ones on average."}, "notes": ["The remaining notes are on the crystal's structure and ground state.", "The gap of an oxide of Zn, Cd, In or tetravalent Sn in r²SCAN is often half the real one."], "caution": "Some of these results are doubtful; see the notes after them.", "structure": {"cell": {"a": 4.203, "c": 21.653}, "sites": [["Ba", "2a", 0, 0, 0], ["Ba", "4e", 0, 0, 0.1831], ["In", "4e", 0, 0, 0.3977], ["O", "4e", 0, 0, 0.3016], ["O", "8g", 0, 0.5, 0.084]], "relaxed_in": "r²SCAN", "starting_structure": "a measured one from the Crystallography Open Database"}, "values": {"host_band_gap_eV": 2.1, "stable_charges": null, "transition_levels": [{"charges": "+2/0", "above_valence_band_eV": null, "below_conduction_band_eV": null}]}, "ground_state": {"method": "r²SCAN", "program": "our DFT code", "energy_above_hull_meV_per_atom": 0, "magnetic_order": "none"}, "notes_on_the_results": {"notes": ["Charges from +2 to 0 were calculated, in a supercell of 99 atoms whose images lie 12.6 Å apart. There, at one mean-value k-point, away from Γ, VASP relaxed eight defect structures with PBEsol, and then, with r²SCAN, the best at each charge that the defect held. A relaxation stops, often at its first step in the second functional, once it is predicted to gain under 4 meV more in the first or 8 meV in the second, and that gain is counted. One that runs out of steps may have up to 50 meV left. The size correction (after Kumagai and Oba) uses a static permittivity of 17 to 25 by axis. Of two sites it is on the one that is lowest at a charge of +2, by 0.59 eV in PBEsol. Its other charges were started only there, and on another site its levels may differ.", "VASP then ran HSE06 on two of the defect's structures and on the perfect cell, with the atoms held. Those are the states that were stable in r²SCAN or might become so, and the hybrid hasn't tested any other charge. The valence-band top is the perfect cell's highest level, moved by r²SCAN's step from its k-point to the true top, and the gap of 2.1 eV is HSE06's by our DFT code.", "As the Fermi level rises through the gap, the defect's charge seems to go from +2 to 0. (+2/0) isn't settled: at a charge of +1, the search for a trapped electron found only one that has at most a quarter of its orbital on any one atom, and whose depth this method can't give. Such a carrier can still be a small polaron that one atom shares with its neighbours. By r²SCAN or r²SCAN+rVV10, with the self-interaction taken out, most that we examined had over two thirds of their orbital on seven atoms. Whatever that state's energy, the charges +2 and 0 cross 1.97 eV above the valence-band top and 0.13 eV below the conduction-band bottom. The charge of 0 may not be stable at all, since the state at a charge of +1 may lie lower. No negative state was found to be stable in the gap.", "Counting from the valence-band top, the study from r²SCAN's energies, in the same gap, has (+2/0) unsettled at 1.98 eV. Not all of that study's levels are settled.", "At a charge of +2, its 2 nearest In (at first 2.14 Å away) move about 0.2 Å outwards. At a charge of 0, its 2 nearest In (at first 2.14 Å away) move about 0.05 Å inwards.", "No run was made at a negative charge, since the search stops where PBEsol shows no level of the defect's own for more electrons, so such a state isn't ruled out."]}, "run_times": {"this_property": ["Our DFT code, r²SCAN single point (11 atoms, 64 k-points): 6 s on 4 vCPUs (AMD EPYC).", "Our DFT code, HSE06 single point with band energies (11 atoms, 147 k-points, bands at 2 k-points): 84 s on 16 vCPUs (AMD EPYC).", "Our DFT code, r²SCAN single point with band energies (11 atoms, 147 k-points, bands at 4 k-points): 22 s on 4 vCPUs (Intel Xeon).", "Our DFT code, r²SCAN DFPT Γ-point phonons, permittivity and Born charges with their ground state (11 atoms, 100 k-points, further k-points of its own for the field's response): 35 s on 16 vCPUs (AMD EPYC).", "pydefect, finite-size charge corrections, 11 runs: 2 to 4 s each on 4 vCPUs (AMD EPYC), summing to 27 s.", "Its runs, timed or not, include those on the perfect crystal, and the semilocal search for the defect's structures."]}}